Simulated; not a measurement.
{"formula": "Sn0.244Ca0.756Te", "space_group": "Fm-3m", "property": "random alloy", "of": {"alloy": "Sn1-xCaxTe", "x": 0.756}, "method": {"name": "r²SCAN+rVV10 on a special quasirandom cell of 90 atoms, at 0 K and without the entropy of mixing; the gap is HSE06's without spin–orbit coupling, self-consistent on one k-point, plus what a dense mesh adds in the end members, and with degenerate band edges averaged", "program": "The DFT code, and icet 4.0 for the arrangement", "known_error": "In our tests on seven alloys with a gap and no moments, whose interaction parameters were between 0 and 0.25 eV, those lay 0.03 eV from measured or fitted values on average, usually above."}, "notes": ["The distances are means over each shared site's 6 nearest atoms.", "The formation energy is relative to fcc Ca, grey Sn and trigonal Te."], "structure": {"cell": {"a": 6.359}, "sites": [[{"Sn": 0.244, "Ca": 0.756}, "4a", 0, 0, 0], ["Te", "4b", 0.5, 0.5, 0.5]], "relaxed_in": "r²SCAN+rVV10", "starting_structure": "one between the relaxed SnTe and CaTe, both begun in the structure of SnTe, which is a measured one from the Crystallography Open Database"}, "values": {"band_gap_eV": null, "end_members_gaps_in_this_structure_eV": {"SnTe": 0.17, "CaTe": 2.29}, "mixing_energy_meV_per_atom": 22.0, "interaction_parameter_eV_per_shared_site": 0.238, "formation_energy_eV_per_atom": -1.503, "density_g_per_cm3": 4.83, "volume_Å3_per_atom": 32.15, "volume_above_vegards_law_percent": 0.8, "mean_nearest_neighbour_distances_Å": {"Sn–Te": 3.19, "Ca–Te": 3.18}}, "ground_state": {"method": "r²SCAN+rVV10", "program": "dft", "energy_above_hull_meV_per_atom": 22}, "notes_on_the_results": {"notes": ["Its gap in HSE06 has no value. Taken as they stand, this cell's levels give 2.18 eV, but that is 0.4 eV above the line between the end members' gaps, and so small a cell probably lacks the clusters that would narrow it.", "The structure is the supercell's average, in SnTe's symmetry, and the atoms lie up to 0.04 Å from its sites. A learned potential took the relaxation's first steps, and DFT finished it."]}, "run_times": {"this_property": ["r²SCAN+rVV10 single point, 2 runs (2 atoms): 4 s (5×5×5 k-mesh, spin-polarised) and 4 s (9×9×9 k-mesh) on 4 vCPUs (AMD EPYC).", "r²SCAN+rVV10 relaxation (2 atoms, 7×7×7 k-mesh, 4 steps): 5 s on 4 vCPUs (AMD EPYC).", "r²SCAN+rVV10 single point with band energies, 3 runs (2 atoms, 7×7×7 k-mesh): from 4 s (bands at 11 k-points) to 7 s (bands at 377 k-points) on 4 vCPUs (AMD EPYC), summing to 16 s.", "r²SCAN+rVV10 single point with density of states (2 atoms, 13×13×13 k-mesh): 5 s on 4 vCPUs (AMD EPYC).", "r²SCAN+rVV10+SOC single point with density of states (2 atoms, 13×13×13 k-mesh): 10 s on 16 vCPUs (AMD EPYC).", "r²SCAN+rVV10+SOC single point with band energies (2 atoms, 13×13×13 k-mesh, bands at 9 k-points): 10 s on 4 vCPUs (AMD EPYC).", "r²SCAN+rVV10+SOC single point with band energies (2 atoms, 13×13×13 k-mesh, with a search for the band edges over many further k-points): 6 s on 16 vCPUs (AMD EPYC).", "The learned potential PET-MAD, first guess at the structure, which DFT may not use (2 atoms): 11 s on 4 vCPUs (AMD EPYC).", "r²SCAN+rVV10 single point, 5 runs (2 atoms): from 6 s (9×9×9 k-mesh) to 9 s (360 k-points) on 4 vCPUs (Intel Xeon), summing to 38 s.", "r²SCAN+rVV10 relaxation, 3 runs (2 atoms): from 5 s (5×5×5 k-mesh, 2 steps) to 8 s (4×4×4 k-mesh, 5 steps) on 4 vCPUs (Intel Xeon), summing to 19 s.", "r²SCAN+rVV10 relaxation (90 atoms, 2×2×2 k-mesh, 4 steps): 6.2 min on 16 vCPUs (Intel Xeon).", "r²SCAN+rVV10 single point with band energies, 6 runs (2 atoms): from 3 s (5×5×5 k-mesh, bands at 4 k-points) to 6 s (5×5×5 k-mesh, bands at 13 k-points) on 4 vCPUs (Intel Xeon), summing to 29 s.", "r²SCAN+rVV10 single point with band energies (90 atoms, 1 k-point, bands at 16 k-points): 6.5 min on 16 vCPUs (Intel Xeon).", "The learned potential PET-MAD, relaxations of the shaken end members, with the choice of their supercell (90 atoms): 39 s on 4 vCPUs (AMD EPYC).", "HSE06 single point with band energies, 4 runs (2 atoms, bands at 4 k-points): from 5 s (45 k-points) to 16 s (6×6×6 k-mesh) on 16 vCPUs, summing to 41 s.", "icet and the learned potential PET-MAD, search for a special quasirandom structure, and its relaxation to start DFT from (90 atoms): 32 s on 4 vCPUs (AMD EPYC).", "r²SCAN+rVV10+SOC single point with band energies, 2 runs (2 atoms, 45 k-points, bands at 4 k-points): 8 s each on 4 vCPUs (Intel Xeon).", "r²SCAN+rVV10+SOC single point with band energies (90 atoms, 1 k-point, bands at 2 k-points): 6.6 min on 16 vCPUs (Intel Xeon).", "HSE06 single point with unfolded bands (90 atoms, 1 k-point, bands at 3 k-points): 73 min on 32 vCPUs (Intel Xeon).", "Together these used 45 vCPU-hours.", "Of these, the runs added for a random alloy's supercell (methods run: r²SCAN+rVV10, a learned potential, HSE06, r²SCAN+rVV10+SOC) used 45 vCPU-hours.", "A calculation may also rest on runs that weren't added for it.", "Its runs, timed or not, include those on its pure end members."]}}